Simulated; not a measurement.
{"formula": "ZrSi", "space_group": "Cmcm", "property": "plasma frequency and Fermi velocity", "method": {"name": "r²SCAN", "program": "The DFT code and BoltzTraP2 26.3.1", "known_error": "In our tests on 28 metals, its plasma frequencies missed the measured ones by 13% in the median and were mostly too high, most of all in the magnets Fe and FeSn, at 1.7 and 2.6 times the measured."}, "notes": ["BoltzTraP2 interpolated the bands from 1156 irreducible k-points. The sums over the Fermi surface are at 300 K, without spin–orbit coupling. The plasma frequency is Drude's, unscreened. All electrons are taken to have one mean free path λ, which isn't calculated. Correlations that make electrons heavier are left out."], "values": {"plasma_frequency_eV": 3.64, "rms_fermi_velocity_1e5_m_per_s": 6.12, "resistivity_times_mean_free_path_1e-16_ohm_m2": 23.8, "lowest_plasma_frequency_eV": 3.36, "highest_plasma_frequency_eV": 3.95, "resistivity_times_mean_free_path_along_best_axis_1e-16_ohm_m2": 21.4, "resistivity_times_mean_free_path_along_worst_axis_1e-16_ohm_m2": 26.8}, "structure": {"cell": {"a": 3.768, "b": 9.945, "c": 3.761}, "sites": [["Zr", "4c", 0, 0.1451, 0.25], ["Si", "4c", 0, 0.4221, 0.25]], "relaxed_in": "r²SCAN", "starting_structure": "a measured one from the Crystallography Open Database"}, "ground_state": {"method": "r²SCAN", "program": "dft", "energy_above_hull_meV_per_atom": 0, "magnetic_order": "none"}, "notes_on_the_results": {"notes": ["The plasma frequency is 3.95 eV along c, 3.59 along b and 3.36 along a, with a root mean square of 3.64.", "The resistivity times λ is 21.4 × 10⁻¹⁶ Ω m² along c, 23.9 along b and 26.8 along a, with a harmonic mean of 23.8."]}, "run_times": {"this_property": ["r²SCAN single point with band energies, 4 runs (4 atoms, 672 k-points): from 9 s (bands at 320 k-points) to 16 s (bands at 475 k-points) on 4 vCPUs (Intel Xeon), summing to 45 s.", "r²SCAN single point with band energies (4 atoms, 672 k-points, bands at 1,156 k-points): 7 s on 16 vCPUs (Intel Xeon).", "BoltzTraP2, band interpolation and Boltzmann transport, 3 runs (4 atoms, 4 bands): from 6 s (170 irreducible k-points) to 11 s (1,156 irreducible k-points) on 4 vCPUs (Intel Xeon), summing to 24 s.", "Together these used 6.5 vCPU-minutes."]}}